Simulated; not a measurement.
{"formula": "La8FeAg2", "space_group": "C2/m", "property": "relaxed structure and formation energy", "method": {"name": "r²SCAN", "program": "dft", "known_error": "On magnetic metals in our tests, it missed measured formation enthalpies by 0.08 eV per atom and volumes by 2% on average. Its competing phases and elements may have used any of our builds. Put on one zero, their energies agreed within 0.13 meV per atom in nine of ten, but about one magnetic run in fifty ended in another state."}, "notes": ["The hull is built from a list of measured and predicted phases of these elements, in the same method. Most of those were relaxed by a learned potential and then loosely by DFT, which in a few left the potential's cell as it was.", "In our tests the cohesive energies of 22 transition metals missed by 0.4 eV per atom on average, and a compound carries its elements' errors in proportion.", "The states at the Fermi level are averaged over about 0.1 eV.", "A label such as La1 counts that element's sites, in the structure's order.", "The formation energy is relative to double hcp La, ferromagnetic bcc Fe and fcc Ag.", "Our list of phases has no other structure of this formula, so none was compared.", "r²SCAN puts the magnetic metals Cr, Fe and Co too low in energy beside many of their compounds, so one that has been made can seem unstable, most of all where that element is among its competing phases. In our tests, the formation energies of CoSb, Co₂P, Zr₂Co, HfCo₂, FeGe, FeSi and Cr₃Si lay about 0.1 to 0.2 eV per atom above measured ones, but those of Pt's alloys with Cr or Fe (CrPt₃, FePt, FePt₃ and Fe₃Pt) lay about as far below.", "r²SCAN can give a metal moments that are too large, or that the real one lacks, and can choose the wrong order."], "caution": "Some of these results are doubtful; see the notes after them.", "structure": {"cell": {"a": 18.989, "b": 5.336, "c": 7.143, "beta": 108.41}, "sites": [["La", "4i", 0.0883, 0, 0.4634], ["La", "4i", 0.1657, 0, 0.9989], ["La", "4i", 0.3009, 0, 0.6762], ["La", "4i", 0.4797, 0, 0.2051], ["Fe", "2a", 0, 0, 0], ["Ag", "4i", 0.3264, 0, 0.2685]], "relaxed_in": "r²SCAN", "before_relaxation": {"source": "a guess, made by putting other elements into a known structure and scaling its cell", "space_group": "C2/m", "cell": {"a": 17.917, "b": 5.482, "c": 7.248, "beta": 109.68}, "sites": [["La", "4i", 0.0949, 0, 0.4304], ["La", "4i", 0.16, 0, 0.9579], ["La", "4i", 0.3074, 0, 0.716], ["La", "4i", 0.4749, 0, 0.2073], ["Fe", "2a", 0, 0, 0], ["Ag", "4i", 0.3177, 0, 0.3027]]}}, "values": {"formation_energy_eV_per_atom": -0.031, "energy_above_hull_meV_per_atom": 68, "cohesive_energy_eV_per_atom": 3.84, "band_gap_eV": 0.0, "states_at_fermi_level_per_eV_per_atom": 0.96, "unenhanced_sommerfeld_coefficient_mJ_per_K2_per_mol_of_atoms": 2.25, "density_g_per_cm3": 6.69, "volume_Å3_per_atom": 31.21, "magnetic_order": "antiferromagnetic", "kind_of_order_is_decided_in_this_method": true, "net_moment_μB_per_formula_unit": 0.0, "dimensions_of_bonding": 3, "is_polar": false, "nearest_neighbours_Å": {"La–Ag": 3.05, "La–Fe": 3.13}, "neighbours": {"La1": "1 Fe at 3.20 Å, 2 Ag at 3.38 Å and 10 La at 3.52 to 4.04 Å", "La2": "3 Ag (1 at 3.05 and 2 at 3.31 Å), 1 Fe at 3.15 Å and 7 La at 3.46 to 4.03 Å", "La3": "3 Ag (1 at 3.10 and 2 at 3.71 Å) and 9 La at 3.46 to 3.98 Å", "La4": "1 Ag at 3.08 Å, 2 Fe at 3.13 Å and 9 La at 3.26 to 4.04 Å", "Fe": "8 La (4 at 3.13, 2 at 3.15 and 2 at 3.20 Å) [cube]", "Ag": "9 La at 3.05 to 3.71 Å"}, "energy_above_that_mixture_meV_per_atom": 68}, "notes_on_the_results": {"notes": ["DFT reaches this structure both by itself and after a learned potential has taken the relaxation's first steps. No distortion of lower symmetry was looked for, except any that an order of spins or orbitals brings, so the crystal may be unstable against one.", "Against the structure on which the magnetic orders were first compared, the lowest one's relaxation strains the crystal by up to 1.8% and shifts atoms by up to 0.06 Å."]}, "run_times": {"relaxation_and_ground_state": ["The learned potential PET-OMat, first guess at the structure, which DFT may not use (11 atoms): 8 s on 4 vCPUs (AMD EPYC).", "r²SCAN single point, 3 runs (11 atoms): from 27 s (120 k-points, light settings) to 43 s (36 k-points, spin-polarised) on 4 vCPUs (AMD EPYC), summing to 1.7 min.", "r²SCAN single point, 13 runs (spin-polarised): from 19 s (11 atoms, 120 k-points, light settings) to 5.6 min (44 atoms, 60 k-points, light settings) on 16 vCPUs (AMD EPYC), summing to 16 min.", "r²SCAN relaxation, 5 runs (spin-polarised): from 33 s (11 atoms, 48 k-points, 7 steps) to 6.1 min (44 atoms, 30 k-points, 8 steps) on 16 vCPUs (AMD EPYC), summing to 13 min.", "r²SCAN single point with band energies (22 atoms, 120 k-points, bands at 112 k-points, spin-polarised): 3.8 min on 16 vCPUs (AMD EPYC).", "Together these used 9.0 vCPU-hours."]}}